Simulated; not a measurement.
{"formula": "Mg14MnZn", "space_group": "P-6m2", "property": "orbital make-up of the electronic states", "method": {"name": "r²SCAN, with Löwdin's projections of the states", "program": "our DFT code", "known_error": "In our tests on 61 crystals, our DFT code and VASP agreed within 0.05 eV on a centre and 1 point on a share nine times in ten, but another choice of orbitals often changes a share by 10 to 60% of itself, and typically moves a centre by 0.1 eV, or by 0.3 for an early metal's d and 0.7 for a metal's p."}, "notes": ["Our DFT code projects the states on free atoms' orbitals, made orthogonal by Löwdin's method, and our own script averages over energy, so counts and shares are approximate.", "A shell's centre is the mean energy of the middle 80% of its filled states, over all its element's atoms, and its marks are the means around their 10% and 90% points. Its count includes its share of the bonds, so a formally empty shell has one too.", "In our tests against measurement (in arXiv:1505.05245 and arXiv:2007.11150), r²SCAN put the d states of Zn and Cd 1.6 to 3.2 eV too high.", "Energies are from the Fermi level, and states are counted down to −12 eV, or −17 for Zn 3d. A shell may have gaps between its marks, so its centre is a mean and needn't be a level. Weight in a distant band can pull a mark far out, and the centre too.", "Densities of states are of both spins, and are converged to about 5%, except beside narrow peaks and in dips. Those at the Fermi level are averaged over about 0.1 eV, so beside a steep edge they take in its tail.", "The remaining notes are on the crystal's structure and ground state.", "r²SCAN can give a metal moments that are too large, or that the real one lacks, and can choose the wrong order."], "caution": "Some of these results are doubtful; see the notes after them.", "structure": {"cell": {"a": 6.262, "c": 10.035}, "sites": [["Mg", "2g", 0, 0, 0.2486], ["Mg", "3j", 0.8323, 0.1677, 0], ["Mg", "3k", 0.8343, 0.1657, 0.5], ["Mg", "6n", 0.4958, 0.5042, 0.251], ["Mn", "1c", "1/3", "2/3", 0], ["Zn", "1d", "1/3", "2/3", 0.5]], "relaxed_in": "r²SCAN", "starting_structure": "a calculated one from the Alexandria database"}, "values": {"filled_shells": {"Mn 3d": {"electrons_per_atom": 5.6, "centre_eV": -3.53, "lower_mark_eV": -4.0, "upper_mark_eV": -1.5}, "Zn 3d": {"electrons_per_atom": 10.0, "centre_eV": -7.4, "lower_mark_eV": -7.4, "upper_mark_eV": -7.4}}, "states_at_the_fermi_level_per_eV_per_atom": 0.4, "mean_states_per_eV_per_atom_in_ranges_from_the_fermi_level": {"−1.5 to 0 eV": 0.39, "−0.3 to 0 eV": 0.37, "0 to 0.3 eV": 0.38, "0 to 1.5 eV": 0.45}, "shares_at_the_fermi_level_percent": {"Mn 3d": 13, "the rest": 87}, "states_at_the_fermi_level_per_eV_per_atom_of_its_element": {"Mn 3d": 0.8, "Zn 3d": 0.004}}, "ground_state": {"method": "r²SCAN", "program": "our DFT code", "energy_above_hull_meV_per_atom": 42, "magnetic_order": "ferromagnetic"}, "notes_on_the_results": {"notes": ["Within 1.5 eV of the Fermi level the density of states, per eV and atom and averaged over about 0.1 eV, is highest (0.50) at +1.15 eV. Within 1.5 eV of the Fermi level it is lowest (0.33) at −0.30 eV.", "The rest of the states lies in shells that aren't named, such as most elements' outer s, or in no orbital, as between the atoms. At the Fermi level it is so large that the named shells are a poor description. Most metals' empty p shells aren't projected on, so their neighbours' counts and shares take in part of that weight."]}, "run_times": {"this_property": ["Our DFT code, r²SCAN single point with density of states, 2 runs (16 atoms, 1,008-point k-mesh for the density of states, spin-polarised): 71 s (196 k-points) and 1.8 min (600 k-points) on 16 vCPUs (AMD EPYC)."]}}